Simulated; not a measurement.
{"material": "amorphous SiO₂/largely crystalline HfO₂ with an oxide layer of 50% Ce and 50% Sn", "family": "dipole layers between amorphous silica and largely crystalline hafnia", "design": {"dopant": "Sn", "codopant": "Ce", "share": 50}, "added_cations_1e14_per_cm2": {"Ce": 3.63, "Sn": 3.63}, "method": "Learned potentials made this structure. NEP89 quenched the two films, and PET-MAD relaxed them, and then, with every mass set to 25 u, melted the middle of the stack at 5000 K, held it at 3200 K for 4.5 ps, cooled it to 1400 K in 9 ps and then to 100 K, and relaxed it. r²SCAN at 500 eV (PAW, Γ point, dipole correction) then relaxed it for up to 12 steps, towards 0.12 eV/Å. Atoms tagged 0 stayed where the potentials put them, and those tagged 2 moved as one body. The undoped stacks' and crystalline oxides' values were calculated beforehand in the DFT code, with the same PAW files. A threshold shift is the vacuum step of a blank, which is the same stack with a layer of HfO₂, less this stack's.", "check_against_measurements": "This method missed its check: for six elements, differences between mean shifts were 0.32 V off, where 0.25 was allowed and predicting no change gives 0.44. That supports a large change's direction, and not its size. The other quantities are unchecked. No measured shift was compared for Ce. No measured shift was compared for Sn.", "limits": "There is no silicon channel, gate metal or fixed charge, and the layer was put at the interface by hand. The potentials have no explicit long-range electrostatics. PET-MAD's energies favour large dipoles more than r²SCAN's do, so it probably exaggerates differences between layers. The slab's free faces can set its gap. The melt's height is fixed by an assumed volume for each oxide, which the added thickness mostly repeats.", "note": "This is one small glass. Its step scatters from glass to glass by 0.6 to 1.2 V, depending on the layer, so only the mean of many is a prediction. A state's shares are as the DFT code divides it among the atoms, and another division would give other shares.", "zero_of_the_shifts": "The blank only adds HfO₂ to HfO₂, which should shift nothing, yet its vacuum step lies 0.26 ± 0.05 V from that of the stack with no layer, for an unknown cause. So the zero of these shifts is unsure by about that much, and those from the blank were mostly more negative than the measured ones.", "threshold_shift_of_all_cells_V": {"mean": -0.331, "standard_error": 0.055, "cells": 119, "mean_from_the_stack_with_no_layer": -0.073}, "left_out_of_the_mean_because": "the gap was under 0.2 eV", "r2SCAN": {"vacuum_step_hafnia_less_silica_eV": -2.49, "slab_gap_eV": 0.061, "highest_filled_state_shares": {"O": 0.93, "Si": 0.05, "Hf": 0.0, "Ce": 0.02, "Sn": 0.0}, "lowest_empty_state_shares": {"O": 0.05, "Si": 0.0, "Hf": 0.0, "Ce": 0.95, "Sn": 0.0}, "threshold_shift_V": 0.104, "largest_force_left_eV_per_angstrom": 0.293, "dopants": {"Ce": {"effective_coordination_number": 4.85, "oxygen_bond_angstrom": 2.23, "share_of_its_oxygens_on_Si": 0.52, "share_of_its_oxygens_on_Hf": 0.43}, "Sn": {"effective_coordination_number": 5.1, "oxygen_bond_angstrom": 2.032, "share_of_its_oxygens_on_Si": 0.37, "share_of_its_oxygens_on_Hf": 0.58}}, "Si_O_Si_bridges": 41, "oxygens_on_one_Si": 16, "O_O_bonds": 0}, "structure_from_the_learned_potentials": {"cell_angstrom": [10.5, 10.5, 29.0], "elements": "O Si Si Si O O O Si O O O Si Si O Si O Si Si Si O Si O O Si O O O Si Si O O O O O Si O O Si O O Si O O O O Si O O Si O O O O Si O Si O O O Si Si O O Si O O O O O O O O Hf O O Hf O O O O Hf O O Hf Hf O Hf O O O Hf O Hf O O O O O Hf O Hf O O O Hf O O Hf O O Hf Hf O O Hf O O O O Hf Hf O O O O Hf O Hf O O Hf O O O Hf O O O Hf O Hf O O Hf O Ce O O O Ce O O O Sn O O Sn O Sn Sn O Ce Ce O O O O O", "tags": "111000111110010001101110010110011100010110000011001010110000011100100001212122111212211222111112212121112212111121222211221111222212112222221121111111111111111111111111", "positions_angstrom": [[2.466, 2.693, 11.349], [3.248, 4.096, 11.073], [6.437, 7.198, 9.113], [1.159, 3.825, 5.789], [6.919, 7.622, 5.805], [6.469, 1.469, 6.026], [9.854, 4.263, 9.752], [8.135, 4.539, 10.108], [10.069, 4.051, 16.57], [6.492, 8.535, 16.319], [4.033, 10.114, 11.116], [8.874, 3.632, 6.115], [10.361, 4.846, 8.29], [3.283, 1.531, 15.636], [3.841, 4.795, 5.593], [1.033, 4.197, 7.376], [7.846, 0.888, 6.704], [7.068, 1.475, 9.567], [4.796, 10.003, 9.66], [4.77, 3.497, 5.194], [8.736, 5.465, 13.14], [9.888, 0.913, 9.913], [1.564, 8.619, 16.472], [8.081, 8.376, 6.689], [1.217, 0.791, 8.026], [1.887, 5.049, 11.198], [1.856, 8.238, 7.207], [0.456, 9.426, 15.581], [0.542, 10.482, 9.235], [8.982, 2.022, 6.408], [10.392, 9.069, 8.659], [3.947, 4.013, 9.635], [9.351, 9.534, 11.739], [9.468, 6.804, 12.307], [2.26, 1.358, 6.923], [3.602, 4.779, 7.192], [3.718, 9.927, 8.417], [9.107, 0.552, 11.322], [2.317, 4.683, 5.001], [7.439, 3.095, 9.704], [2.147, 1.351, 14.504], [7.567, 8.204, 8.248], [1.594, 2.268, 5.775], [10.159, 4.002, 5.163], [4.715, 6.122, 5.272], [6.066, 3.047, 6.077], [5.599, 6.434, 10.42], [5.723, 8.708, 9.643], [0.318, 7.854, 7.682], [0.245, 6.421, 8.456], [1.597, 10.479, 10.463], [8.157, 9.908, 6.148], [2.538, 0.729, 13.07], [4.162, 3.597, 8.135], [9.744, 1.626, 12.382], [4.968, 6.223, 11.872], [7.372, 3.883, 5.553], [3.384, 2.216, 7.736], [7.768, 0.681, 8.289], [3.17, 9.232, 7.04], [5.41, 7.195, 6.281], [4.421, 4.643, 12.04], [7.69, 5.911, 9.417], [2.56, 10.231, 11.745], [5.585, 6.609, 7.796], [2.811, 0.039, 6.147], [5.517, 0.989, 9.496], [9.612, 7.793, 6.562], [8.996, 4.578, 7.437], [4.389, 8.449, 6.349], [5.712, 3.369, 7.649], [6.175, 5.291, 16.152], [4.246, 10.425, 23.57], [1.472, 2.832, 14.202], [5.718, 10.426, 22.186], [8.205, 10.316, 19.893], [2.953, 8.683, 23.943], [8.238, 6.925, 21.991], [9.956, 0.316, 19.172], [6.27, 1.416, 16.172], [5.666, 8.66, 18.344], [8.242, 3.426, 21.992], [1.713, 8.769, 20.292], [4.246, 3.426, 23.573], [6.83, 5.179, 22.477], [7.158, 10.102, 18.205], [3.145, 10.476, 19.774], [5.713, 6.927, 22.183], [0.147, 1.675, 23.994], [0.146, 8.677, 23.996], [7.695, 10.352, 16.201], [1.744, 5.087, 20.24], [3.177, 3.284, 19.757], [10.327, 4.8, 13.407], [4.239, 7.339, 15.168], [2.993, 10.427, 21.985], [5.394, 8.675, 23.998], [6.922, 8.694, 20.329], [9.498, 3.426, 23.574], [9.953, 3.148, 19.15], [1.58, 5.18, 22.471], [1.986, 1.655, 20.428], [6.043, 6.544, 13.045], [7.092, 5.142, 20.452], [1.583, 1.678, 22.47], [0.462, 6.929, 22.181], [9.374, 5.602, 19.144], [6.833, 1.676, 22.478], [7.397, 1.678, 20.289], [4.383, 10.153, 17.834], [8.086, 6.889, 19.894], [0.634, 4.898, 18.481], [5.718, 3.427, 22.186], [7.939, 9.813, 14.344], [1.582, 8.678, 22.469], [0.467, 10.428, 22.18], [0.144, 5.177, 23.996], [5.391, 5.177, 23.999], [8.19, 6.778, 14.352], [2.739, 6.987, 16.292], [9.496, 6.927, 23.573], [8.244, 10.42, 21.993], [1.875, 6.156, 14.524], [7.102, 3.812, 18.153], [0.107, 8.516, 14.325], [0.564, 8.904, 18.571], [2.991, 3.428, 21.989], [9.501, 10.424, 23.572], [8.204, 5.179, 23.947], [8.207, 1.678, 23.948], [3.063, 6.903, 19.808], [2.951, 5.182, 23.942], [4.231, 8.6, 19.878], [6.65, 6.821, 18.495], [6.831, 8.676, 22.476], [2.986, 6.936, 21.987], [0.465, 3.429, 22.181], [2.954, 1.679, 23.942], [4.243, 6.928, 23.571], [5.394, 1.676, 23.999], [8.152, 3.517, 19.842], [4.274, 5.182, 19.79], [8.204, 8.676, 23.949], [4.561, 1.572, 17.157], [9.775, 9.556, 16.724], [1.556, 6.929, 12.469], [1.874, 8.926, 12.383], [4.3, 1.626, 19.373], [1.792, 0.018, 18.273], [0.268, 1.669, 17.737], [8.02, 4.323, 14.204], [4.119, 6.923, 17.871], [8.294, 4.607, 11.746], [0.892, 4.516, 15.141], [4.377, 3.531, 17.748], [1.44, 6.988, 18.477], [8.893, 8.45, 13.305], [1.886, 5.192, 16.79], [5.486, 5.182, 18.096], [6.174, 6.961, 15.004], [8.856, 1.566, 16.527], [0.453, 3.195, 11.757], [7.736, 3.458, 16.011], [0.962, 0.451, 15.254], [1.818, 3.165, 18.278], [9.366, 8.428, 19.522], [7.568, 0.854, 10.988], [3.586, 7.052, 12.078]]}, "structure_after_r2SCAN": {"cell_angstrom": [10.5, 10.5, 29.0], "elements": "O Si Si Si O O O Si O O O Si Si O Si O Si Si Si O Si O O Si O O O Si Si O O O O O Si O O Si O O Si O O O O Si O O Si O O O O Si O Si O O O Si Si O O Si O O O O O O O O Hf O O Hf O O O O Hf O O Hf Hf O Hf O O O Hf O Hf O O O O O Hf O Hf O O O Hf O O Hf O O Hf Hf O O Hf O O O O Hf Hf O O O O Hf O Hf O O Hf O O O Hf O O O Hf O Hf O O Hf O Ce O O O Ce O O O Sn O O Sn O Sn Sn O Ce Ce O O O O O", "tags": "111000111110010001101110010110011100010110000011001010110000011100100001212122111212211222111112212121112212111121222211221111222212112222221121111111111111111111111111", "positions_angstrom": [[2.941, 2.436, 11.644], [3.502, 3.89, 11.167], [6.461, 7.174, 9.087], [1.159, 3.825, 5.789], [6.919, 7.622, 5.805], [6.469, 1.469, 6.026], [9.869, 4.229, 9.746], [8.144, 4.468, 10.037], [10.136, 3.531, 16.326], [6.602, 7.876, 16.127], [3.99, 9.89, 11.035], [8.874, 3.632, 6.115], [10.361, 4.846, 8.29], [3.405, 0.853, 15.434], [3.841, 4.795, 5.593], [1.033, 4.197, 7.376], [7.846, 0.888, 6.704], [7.056, 1.45, 9.561], [4.822, 9.949, 9.623], [4.77, 3.497, 5.194], [8.884, 4.982, 12.979], [9.825, 0.842, 9.903], [1.608, 7.921, 16.162], [8.081, 8.376, 6.689], [1.217, 0.791, 8.026], [2.022, 4.636, 11.139], [1.856, 8.238, 7.207], [0.524, 8.809, 15.328], [0.512, 10.48, 9.198], [8.982, 2.022, 6.408], [10.392, 9.069, 8.659], [4.074, 3.875, 9.678], [9.147, 9.269, 11.521], [9.656, 6.362, 12.101], [2.26, 1.358, 6.923], [3.602, 4.779, 7.192], [3.718, 9.927, 8.417], [9.036, 0.343, 11.292], [2.317, 4.683, 5.001], [7.444, 3.044, 9.596], [2.182, 0.758, 14.4], [7.567, 8.204, 8.248], [1.594, 2.268, 5.775], [10.159, 4.002, 5.163], [4.715, 6.122, 5.272], [6.066, 3.047, 6.077], [5.537, 6.424, 10.336], [5.782, 8.692, 9.628], [0.318, 7.854, 7.682], [0.245, 6.421, 8.456], [1.577, 10.753, 10.455], [8.157, 9.908, 6.148], [2.413, 0.038, 12.992], [4.162, 3.597, 8.135], [9.855, 1.26, 12.379], [5.022, 6.234, 11.82], [7.372, 3.883, 5.553], [3.384, 2.216, 7.736], [7.768, 0.681, 8.289], [3.17, 9.232, 7.04], [5.41, 7.195, 6.281], [4.62, 4.621, 12.078], [7.686, 5.882, 9.423], [2.473, 9.865, 11.503], [5.585, 6.609, 7.796], [2.811, 0.039, 6.147], [5.509, 0.947, 9.532], [9.612, 7.793, 6.562], [8.996, 4.578, 7.437], [4.389, 8.449, 6.349], [5.712, 3.369, 7.649], [6.335, 4.617, 15.873], [4.388, 9.645, 23.291], [1.541, 2.234, 14.089], [5.86, 9.646, 21.906], [8.346, 9.545, 19.63], [3.095, 7.902, 23.663], [8.38, 6.144, 21.712], [10.115, -0.478, 18.949], [6.407, 0.748, 15.956], [5.794, 7.922, 18.142], [8.384, 2.645, 21.713], [1.825, 7.983, 20.009], [4.388, 2.645, 23.294], [6.972, 4.398, 22.198], [7.243, 9.42, 17.992], [3.281, 9.723, 19.504], [5.855, 6.146, 21.904], [0.289, 0.895, 23.714], [0.288, 7.896, 23.717], [7.808, 9.704, 16.012], [1.887, 4.336, 19.954], [3.329, 2.551, 19.496], [10.44, 4.236, 13.083], [4.349, 6.508, 14.979], [3.135, 9.646, 21.706], [5.536, 7.894, 23.719], [7.054, 7.924, 20.06], [9.64, 2.645, 23.294], [10.084, 2.409, 18.86], [1.722, 4.4, 22.192], [2.11, 0.891, 20.135], [6.178, 6.722, 12.864], [7.211, 4.369, 20.178], [1.725, 0.897, 22.191], [0.604, 6.148, 21.901], [9.526, 4.821, 18.939], [6.975, 0.895, 22.199], [7.542, 0.914, 20.018], [4.508, 9.42, 17.62], [8.215, 6.106, 19.618], [0.767, 4.156, 18.176], [5.86, 2.646, 21.907], [7.968, 9.245, 14.139], [1.724, 7.898, 22.19], [0.609, 9.647, 21.9], [0.287, 4.397, 23.717], [5.533, 4.397, 23.72], [8.346, 6.207, 14.114], [2.818, 6.28, 16.067], [9.638, 6.146, 23.294], [8.386, 9.639, 21.714], [1.759, 5.714, 14.337], [7.222, 3.088, 17.886], [0.188, 8.162, 13.917], [0.679, 8.138, 18.3], [3.133, 2.648, 21.71], [9.643, 9.643, 23.293], [8.346, 4.398, 23.668], [8.349, 0.898, 23.669], [3.191, 6.143, 19.538], [3.093, 4.402, 23.663], [4.355, 7.852, 19.66], [6.788, 6.073, 18.215], [6.974, 7.896, 22.197], [3.128, 6.155, 21.708], [0.608, 2.648, 21.902], [3.096, 0.898, 23.662], [4.385, 6.147, 23.292], [5.537, 0.895, 23.72], [8.277, 2.756, 19.562], [4.415, 4.433, 19.52], [8.346, 7.895, 23.67], [4.707, 0.842, 16.933], [9.833, 8.845, 16.458], [1.538, 6.567, 12.234], [1.628, 8.511, 11.492], [4.444, 0.882, 19.144], [1.932, -0.76, 18.002], [0.444, 0.905, 17.554], [8.245, 3.759, 14.042], [4.246, 6.206, 17.659], [8.097, 4.431, 11.666], [0.919, 3.972, 14.858], [4.517, 2.785, 17.519], [1.575, 6.234, 18.154], [8.876, 7.978, 12.981], [2.073, 4.423, 16.472], [5.608, 4.455, 17.8], [6.314, 6.358, 14.828], [9.004, 0.899, 16.349], [0.81, 2.549, 11.552], [7.902, 2.776, 15.752], [1.034, -0.128, 15.209], [1.958, 2.435, 18.007], [9.461, 7.65, 19.189], [7.551, 0.851, 11.005], [3.586, 6.938, 12.129]]}, "run_times": ["melt and quench of 2 cells with the learned potential PET-MAD, 64 runs (168 atoms): 2,200 to 5,643 s each on 4 vCPUs (AMD EPYC, Intel Xeon).", "r²SCAN relaxation, 127 runs (168 atoms): 482 to 7,716 s each on 16 vCPUs (AMD EPYC, Intel Xeon).", "HSE06 single point, 4 runs (168 atoms): 494 to 1,278 s each on 16 vCPUs (AMD EPYC, Intel Xeon)."]}